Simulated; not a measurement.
{"material": "amorphous Ge₂Sm₂O₇ on GaN", "family": "amorphous insulators on GaN and silicon carbide", "design": {"channel": "GaN", "host": "Sm", "guest": "Ge", "share": 0.5, "nitrogen": 0}, "what": "one periodic stack of amorphous Ge₂Sm₂O₇ and GaN(0001), with two interfaces", "formula": "Ga120Sm20Ge20H18N120O79", "method": "Quenched from the melt with the learned potential PET-MAD, and partly relaxed in r²SCAN (our DFT code) with the channel's inner planes held. The barriers use this stack's line-up, HSE06 edges for the channel, and dielectric-dependent PBE0 edges for the vibrating glass. The channel is two mirrored halves, whose backs are capped with hydrogen and face each other across a gap.", "check_against_measurements": {"summary": "Barriers for holes were compared with 18 photoemission values from three groups, mostly of simple oxides on GaN. A change of insulator within one group's values was 0.63 eV off, against 1.03 eV for predicting no change, but among the metal oxides alone it was hardly better than predicting no change. Barriers for electrons failed the same check (1.6 eV off, no better than no change), and oxynitrides, the interface's own dipole and the other properties are unchecked.", "properties": {"barrier for holes": {"bar": "missed, with an error in a change of 0.63 eV, where 0.5 was allowed and predicting no change gives 1.03", "least_change_taken_as_resolved": "0.65 eV"}}, "failed": {"barrier for electrons": "an error in a change of 1.63 eV, against a bar of 0.50 and 1.60 for predicting no change"}}, "known_limit": "Against 12 measured cases on GaN and SiC, ten of this method's conduction edges were within about 0.8 eV, as often high as low. MgO's was about 3 eV too low, and that of an oxide of Al and Ti 1.5 eV too high. So a change in the barrier for electrons between insulators was no better than predicting none. Where our DFT code holds a lanthanide's 4f shell in the core, it uses pslibrary's PAW files with an added f projector. That projector was set by agreement with VASP, so a repeat in VASP isn't wholly independent.", "caveats": ["The learned potential treated Sm as Y. DFT has Sm with its 4f shell in the core, so the edges leave out any 4f levels.", "By our own rule, a cell is partly crystallised if its cations' strongest Bragg peak is over half a perfect crystal's. Glassy ones have 0.15 to 0.4 of it, and some lie between.", "The hybrid's gaps of these glasses can miss those of real films by about 2 eV either way. Silica's is 9.9 eV against a measured 8.9 (Afanas'ev and Stesmans, 2000), and MgO's barriers on GaN are 2.3 eV for holes and 0.1 for electrons, against a measured 1.2 and 2.8 (Supardan and colleagues, 2019)."], "quench_ps": 13.8, "partly_crystallised": false, "strongest_bragg_peak_of_the_cations": 0.178, "barriers_ev": {"electrons": 1.656, "holes": 0.977}, "r2scan_gap_at_one_k_point_ev": 2.242, "largest_force_left_ev_angstrom": 0.197, "structure_from_learned_potential": {"lattice_angstrom": [[9.567, 5.524, 0.0], [-9.567, 5.524, 0.0], [0.0, 0.0, 46.459]], "sites_fractional": [["Ga", 0.002, 0.5008, 0.6028], ["Ga", 0.1706, 0.8342, 0.6029], ["Ga", 0.9971, 0.0023, 0.6017], ["Ga", 0.1681, 0.3331, 0.6028], ["Ga", 0.3371, 0.668, 0.6004], ["Ga", 0.3327, 0.1647, 0.6066], ["Ga", 0.5041, 0.4993, 0.6031], ["Ga", 0.6689, 0.8357, 0.6042], ["Ga", 0.5075, 0.005, 0.6054], ["Ga", 0.6724, 0.3305, 0.6052], ["Ga", 0.841, 0.6668, 0.6064], ["Ga", 0.837, 0.1683, 0.6047], ["N", 0.1694, 0.6675, 0.589], ["N", 0.3386, 0.0022, 0.5911], ["N", 0.1694, 0.1673, 0.5901], ["N", 0.3371, 0.4986, 0.589], ["N", 0.5039, 0.8374, 0.5898], ["N", 0.5031, 0.3305, 0.5916], ["N", 0.6724, 0.668, 0.5919], ["N", 0.8316, 0.002, 0.5891], ["N", 0.6723, 0.1677, 0.5901], ["N", 0.833, 0.4988, 0.5901], ["N", 0.0022, 0.8356, 0.5901], ["N", 0.0015, 0.3329, 0.5901], ["Ga", 0.1666, 0.6668, 0.5474], ["Ga", 0.3346, 0.0008, 0.5488], ["Ga", 0.1678, 0.1668, 0.5481], ["Ga", 0.3338, 0.4993, 0.5474], ["Ga", 0.5013, 0.8351, 0.548], ["Ga", 0.5004, 0.3322, 0.5489], ["Ga", 0.6682, 0.6672, 0.5489], ["Ga", 0.8327, 0.0006, 0.5477], ["Ga", 0.6675, 0.1668, 0.5483], ["Ga", 0.8325, 0.4997, 0.5484], ["Ga", 0.9997, 0.833, 0.5482], ["Ga", 0.9996, 0.3328, 0.548], ["N", 0.0, 0.5, 0.5342], ["N", 0.1667, 0.8333, 0.5342], ["N", 0.0, 0.0, 0.5342], ["N", 0.1667, 0.3333, 0.5342], ["N", 0.3333, 0.6667, 0.5342], ["N", 0.3333, 0.1667, 0.5342], ["N", 0.5, 0.5, 0.5342], ["N", 0.6667, 0.8333, 0.5342], ["N", 0.5, 0.0, 0.5342], ["N", 0.6667, 0.3333, 0.5342], ["N", 0.8333, 0.6667, 0.5342], ["N", 0.8333, 0.1667, 0.5342], ["Ga", 0.0, 0.5, 0.4921], ["Ga", 0.1667, 0.8333, 0.4921], ["Ga", 0.0, 0.0, 0.4921], ["Ga", 0.1667, 0.3333, 0.4921], ["Ga", 0.3333, 0.6667, 0.4921], ["Ga", 0.3333, 0.1667, 0.4921], ["Ga", 0.5, 0.5, 0.4921], ["Ga", 0.6667, 0.8333, 0.4921], ["Ga", 0.5, 0.0, 0.4921], ["Ga", 0.6667, 0.3333, 0.4921], ["Ga", 0.8333, 0.6667, 0.4921], ["Ga", 0.8333, 0.1667, 0.4921], ["N", 0.1667, 0.6667, 0.4783], ["N", 0.3333, 1.0, 0.4783], ["N", 0.1667, 0.1667, 0.4783], ["N", 0.3333, 0.5, 0.4783], ["N", 0.5, 0.8333, 0.4783], ["N", 0.5, 0.3333, 0.4783], ["N", 0.6667, 0.6667, 0.4783], ["N", 0.8333, 1.0, 0.4783], ["N", 0.6667, 0.1667, 0.4783], ["N", 0.8333, 0.5, 0.4783], ["N", 0.0, 0.8333, 0.4783], ["N", 1.0, 0.3333, 0.4783], ["Ga", 0.1667, 0.6667, 0.4362], ["Ga", 0.3333, 1.0, 0.4362], ["Ga", 0.1667, 0.1667, 0.4362], ["Ga", 0.3333, 0.5, 0.4362], ["Ga", 0.5, 0.8333, 0.4362], ["Ga", 0.5, 0.3333, 0.4362], ["Ga", 0.6667, 0.6667, 0.4362], ["Ga", 0.8333, 1.0, 0.4362], ["Ga", 0.6667, 0.1667, 0.4362], ["Ga", 0.8333, 0.5, 0.4362], ["Ga", 0.0, 0.8333, 0.4362], ["Ga", 1.0, 0.3333, 0.4362], ["N", 0.0, 0.5, 0.4224], ["N", 0.1667, 0.8333, 0.4224], ["N", 0.0, 0.0, 0.4224], ["N", 0.1667, 0.3333, 0.4224], ["N", 0.3333, 0.6667, 0.4224], ["N", 0.3333, 0.1667, 0.4224], ["N", 0.5, 0.5, 0.4224], ["N", 0.6667, 0.8333, 0.4224], ["N", 0.5, 0.0, 0.4224], ["N", 0.6667, 0.3333, 0.4224], ["N", 0.8333, 0.6667, 0.4224], ["N", 0.8333, 0.1667, 0.4224], ["Ga", 0.0, 0.5, 0.3803], ["Ga", 0.1667, 0.8333, 0.3803], ["Ga", 0.0, 0.0, 0.3803], ["Ga", 0.1667, 0.3333, 0.3803], ["Ga", 0.3333, 0.6667, 0.3803], ["Ga", 0.3333, 0.1667, 0.3803], ["Ga", 0.5, 0.5, 0.3803], ["Ga", 0.6667, 0.8333, 0.3803], ["Ga", 0.5, 0.0, 0.3803], ["Ga", 0.6667, 0.3333, 0.3803], ["Ga", 0.8333, 0.6667, 0.3803], ["Ga", 0.8333, 0.1667, 0.3803], ["N", 0.1667, 0.6667, 0.3665], ["N", 0.3333, 1.0, 0.3665], ["N", 0.1667, 0.1667, 0.3665], ["N", 0.3333, 0.5, 0.3665], ["N", 0.5, 0.8333, 0.3665], ["N", 0.5, 0.3333, 0.3665], ["N", 0.6667, 0.6667, 0.3665], ["N", 0.8333, 1.0, 0.3665], ["N", 0.6667, 0.1667, 0.3665], ["N", 0.8333, 0.5, 0.3665], ["N", 0.0, 0.8333, 0.3665], ["N", 1.0, 0.3333, 0.3665], ["H", 0.3333, 1.0, 0.3446], ["H", 0.1667, 0.1667, 0.3446], ["H", 0.3333, 0.5, 0.3446], ["H", 0.5, 0.8333, 0.3446], ["H", 0.6667, 0.6667, 0.3446], ["H", 0.6667, 0.1667, 0.3446], ["H", 0.8333, 0.5, 0.3446], ["H", 0.0, 0.8333, 0.3446], ["H", 1.0, 0.3333, 0.3446], ["Ga", 0.9994, 0.4954, 0.9981], ["Ga", 0.1653, 0.8279, 0.0011], ["Ga", 0.0029, 0.997, 0.9976], ["Ga", 0.1684, 0.3315, 0.0016], ["Ga", 0.3325, 0.6606, 0.9991], ["Ga", 0.3339, 0.1627, 0.0017], ["Ga", 0.5014, 0.4973, 0.0009], ["Ga", 0.6694, 0.8316, 0.007], ["Ga", 0.5048, 0.0003, 0.0027], ["Ga", 0.6694, 0.328, 0.9968], ["Ga", 0.8346, 0.6612, 0.0013], ["Ga", 0.8331, 0.1616, 0.9979], ["N", 0.1673, 0.662, 0.0131], ["N", 0.3333, 0.9952, 0.0147], ["N", 0.1665, 0.1627, 0.0139], ["N", 0.3359, 0.4985, 0.0147], ["N", 0.4997, 0.8289, 0.0136], ["N", 0.5034, 0.3306, 0.0128], ["N", 0.6669, 0.6633, 0.0146], ["N", 0.8378, 0.9976, 0.0136], ["N", 0.6703, 0.1665, 0.0141], ["N", 0.8328, 0.4928, 0.0135], ["N", 0.0008, 0.8313, 0.0138], ["N", 0.9992, 0.3286, 0.0128], ["Ga", 0.1661, 0.6654, 0.0554], ["Ga", 0.3328, 0.9992, 0.0564], ["Ga", 0.1663, 0.1659, 0.0559], ["Ga", 0.3337, 0.4999, 0.0562], ["Ga", 0.4983, 0.8323, 0.0567], ["Ga", 0.5015, 0.3328, 0.0554], ["Ga", 0.6668, 0.6648, 0.057], ["Ga", 0.8362, 0.0022, 0.0562], ["Ga", 0.6682, 0.1682, 0.0557], ["Ga", 0.8332, 0.4979, 0.0553], ["Ga", 0.0003, 0.8338, 0.0557], ["Ga", 0.9995, 0.333, 0.0552], ["N", 0.0, 0.5, 0.0697], ["N", 0.1667, 0.8333, 0.0697], ["N", 0.0, 0.0, 0.0697], ["N", 0.1667, 0.3333, 0.0697], ["N", 0.3333, 0.6667, 0.0697], ["N", 0.3333, 0.1667, 0.0697], ["N", 0.5, 0.5, 0.0697], ["N", 0.6667, 0.8333, 0.0697], ["N", 0.5, 0.0, 0.0697], ["N", 0.6667, 0.3333, 0.0697], ["N", 0.8333, 0.6667, 0.0697], ["N", 0.8333, 0.1667, 0.0697], ["Ga", 0.0, 0.5, 0.1118], ["Ga", 0.1667, 0.8333, 0.1118], ["Ga", 0.0, 0.0, 0.1118], ["Ga", 0.1667, 0.3333, 0.1118], ["Ga", 0.3333, 0.6667, 0.1118], ["Ga", 0.3333, 0.1667, 0.1118], ["Ga", 0.5, 0.5, 0.1118], ["Ga", 0.6667, 0.8333, 0.1118], ["Ga", 0.5, 0.0, 0.1118], ["Ga", 0.6667, 0.3333, 0.1118], ["Ga", 0.8333, 0.6667, 0.1118], ["Ga", 0.8333, 0.1667, 0.1118], ["N", 0.1667, 0.6667, 0.1256], ["N", 0.3333, 1.0, 0.1256], ["N", 0.1667, 0.1667, 0.1256], ["N", 0.3333, 0.5, 0.1256], ["N", 0.5, 0.8333, 0.1256], ["N", 0.5, 0.3333, 0.1256], ["N", 0.6667, 0.6667, 0.1256], ["N", 0.8333, 1.0, 0.1256], ["N", 0.6667, 0.1667, 0.1256], ["N", 0.8333, 0.5, 0.1256], ["N", 0.0, 0.8333, 0.1256], ["N", 1.0, 0.3333, 0.1256], ["Ga", 0.1667, 0.6667, 0.1677], ["Ga", 0.3333, 1.0, 0.1677], ["Ga", 0.1667, 0.1667, 0.1677], ["Ga", 0.3333, 0.5, 0.1677], ["Ga", 0.5, 0.8333, 0.1677], ["Ga", 0.5, 0.3333, 0.1677], ["Ga", 0.6667, 0.6667, 0.1677], ["Ga", 0.8333, 1.0, 0.1677], ["Ga", 0.6667, 0.1667, 0.1677], ["Ga", 0.8333, 0.5, 0.1677], ["Ga", 0.0, 0.8333, 0.1677], ["Ga", 1.0, 0.3333, 0.1677], ["N", 0.0, 0.5, 0.1815], ["N", 0.1667, 0.8333, 0.1815], ["N", 0.0, 0.0, 0.1815], ["N", 0.1667, 0.3333, 0.1815], ["N", 0.3333, 0.6667, 0.1815], ["N", 0.3333, 0.1667, 0.1815], ["N", 0.5, 0.5, 0.1815], ["N", 0.6667, 0.8333, 0.1815], ["N", 0.5, 0.0, 0.1815], ["N", 0.6667, 0.3333, 0.1815], ["N", 0.8333, 0.6667, 0.1815], ["N", 0.8333, 0.1667, 0.1815], ["Ga", 0.0, 0.5, 0.2236], ["Ga", 0.1667, 0.8333, 0.2236], ["Ga", 0.0, 0.0, 0.2236], ["Ga", 0.1667, 0.3333, 0.2236], ["Ga", 0.3333, 0.6667, 0.2236], ["Ga", 0.3333, 0.1667, 0.2236], ["Ga", 0.5, 0.5, 0.2236], ["Ga", 0.6667, 0.8333, 0.2236], ["Ga", 0.5, 0.0, 0.2236], ["Ga", 0.6667, 0.3333, 0.2236], ["Ga", 0.8333, 0.6667, 0.2236], ["Ga", 0.8333, 0.1667, 0.2236], ["N", 0.1667, 0.6667, 0.2374], ["N", 0.3333, 1.0, 0.2374], ["N", 0.1667, 0.1667, 0.2374], ["N", 0.3333, 0.5, 0.2374], ["N", 0.5, 0.8333, 0.2374], ["N", 0.5, 0.3333, 0.2374], ["N", 0.6667, 0.6667, 0.2374], ["N", 0.8333, 1.0, 0.2374], ["N", 0.6667, 0.1667, 0.2374], ["N", 0.8333, 0.5, 0.2374], ["N", 0.0, 0.8333, 0.2374], ["N", 1.0, 0.3333, 0.2374], ["H", 0.3333, 1.0, 0.2593], ["H", 0.1667, 0.1667, 0.2593], ["H", 0.3333, 0.5, 0.2593], ["H", 0.5, 0.8333, 0.2593], ["H", 0.6667, 0.6667, 0.2593], ["H", 0.6667, 0.1667, 0.2593], ["H", 0.8333, 0.5, 0.2593], ["H", 0.0, 0.8333, 0.2593], ["H", 1.0, 0.3333, 0.2593], ["O", 0.9013, 0.5808, 0.9106], ["O", 0.473, 0.5132, 0.8151], ["O", 0.6981, 0.0328, 0.6872], ["Sm", 0.1198, 0.9878, 0.6683], ["Ge", 0.2128, 0.1367, 0.8203], ["Sm", 0.6865, 0.6536, 0.79], ["O", 0.0984, 0.6047, 0.6873], ["O", 0.8262, 0.337, 0.6945], ["Sm", 0.3858, 0.0262, 0.7294], ["O", 0.1634, 0.8261, 0.6426], ["O", 0.3803, 0.2406, 0.8048], ["O", 0.6291, 0.786, 0.8158], ["Ge", 0.2125, 0.5551, 0.7707], ["Ge", 0.6318, 0.3577, 0.7781], ["O", 0.7069, 0.4598, 0.8089], ["O", 0.9254, 0.4456, 0.8555], ["O", 0.6668, 0.3014, 0.6452], ["Sm", 0.327, 0.8621, 0.8215], ["O", 0.767, 0.9256, 0.875], ["O", 0.3265, 0.1351, 0.9613], ["O", 0.3526, 0.5177, 0.7652], ["O", 0.6224, 0.4288, 0.8865], ["O", 0.9777, 0.0234, 0.6407], ["O", 0.1927, 0.2956, 0.8118], ["Ge", 0.3605, 0.3785, 0.7872], ["O", 0.1965, 0.0672, 0.7125], ["O", 0.9033, 0.3232, 0.9104], ["Ge", 0.0019, 0.5054, 0.9223], ["Ge", 0.8212, 0.9953, 0.6619], ["Ge", 0.1438, 0.7207, 0.7183], ["O", 0.4791, 0.4806, 0.6439], ["O", 0.9437, 0.6091, 0.73], ["O", 0.5606, 0.7546, 0.7033], ["Sm", 0.6742, 0.4971, 0.9319], ["O", 0.2044, 0.3433, 0.9624], ["O", 0.5281, 0.7668, 0.912], ["Ge", 0.2803, 0.0412, 0.8851], ["Sm", 0.3513, 0.7699, 0.894], ["Ge", 0.3396, 0.5046, 0.6551], ["O", 0.3113, 0.5241, 0.8541], ["O", 0.6667, 0.3182, 0.9565], ["O", 0.0182, 0.0007, 0.9583], ["Sm", 0.7136, 0.0025, 0.8385], ["Sm", 0.5122, 0.5608, 0.7225], ["Ge", 0.0244, 0.6701, 0.6599], ["O", 0.2278, 0.2401, 0.7603], ["O", 0.4526, 0.7974, 0.851], ["O", 0.9232, 0.0016, 0.7504], ["O", 0.0058, 0.4936, 0.9592], ["O", 0.3265, 0.4192, 0.9131], ["O", 0.3151, 0.1559, 0.6461], ["O", 0.178, 0.8404, 0.9602], ["O", 0.8427, 0.1699, 0.6467], ["Sm", 0.7224, 0.9239, 0.7275], ["Sm", 0.0452, 0.3874, 0.68], ["O", 0.6907, 0.1462, 0.8776], ["O", 0.0637, 0.4043, 0.7832], ["Sm", 0.1903, 0.1769, 0.9318], ["O", 0.207, 0.621, 0.7381], ["O", 0.0433, 0.7917, 0.6915], ["O", 0.5594, 0.9716, 0.7489], ["O", 0.7613, 0.7166, 0.9113], ["Sm", 0.9609, 0.8342, 0.7356], ["Sm", 0.6784, 0.1515, 0.9311], ["O", 0.3198, 0.8498, 0.7021], ["Ge", 0.4782, 0.6559, 0.8374], ["Sm", 0.4162, 0.3882, 0.8727], ["Sm", 0.1118, 0.4319, 0.8315], ["Ge", 0.0036, 0.8638, 0.8135], ["O", 0.1612, 0.5908, 0.9055], ["O", 0.9425, 0.2189, 0.8495], ["O", 0.3644, 0.6628, 0.6397], ["O", 0.8859, 0.9474, 0.6919], ["O", 0.2446, 0.6492, 0.8039], ["Sm", 0.5027, 0.3149, 0.6722], ["Sm", 0.8007, 0.548, 0.8594], ["O", 0.9258, 0.7559, 0.8424], ["O", 0.3784, 0.9755, 0.9139], ["O", 0.4929, 0.0031, 0.963], ["O", 0.3818, 0.3355, 0.7079], ["Ge", 0.6712, 0.1661, 0.6687], ["O", 0.8727, 0.6659, 0.6451], ["O", 0.3688, 0.2045, 0.9033], ["O", 0.2875, 0.9114, 0.8645], ["O", 0.1715, 0.8518, 0.7452], ["O", 0.7535, 0.3713, 0.7523], ["O", 0.2511, 0.1528, 0.8573], ["O", 0.9179, 0.7713, 0.7834], ["O", 0.6772, 0.8586, 0.6436], ["Ge", 0.337, 0.9869, 0.9495], ["O", 0.1252, 0.9772, 0.9056], ["O", 0.5012, 0.5048, 0.9604], ["O", 0.7057, 0.7216, 0.7459], ["O", 0.0788, 0.2602, 0.7128], ["O", 0.5825, 0.631, 0.8652], ["Ge", 0.3468, 0.4994, 0.9463], ["O", 0.5319, 0.1728, 0.7731], ["Sm", 0.466, 0.8279, 0.674], ["Ge", 0.6184, 0.0742, 0.7795], ["Ge", 0.6622, 0.7706, 0.8919], ["O", 0.0193, 0.0354, 0.8138], ["O", 0.1779, 0.3644, 0.6426], ["Ge", 0.7975, 0.452, 0.7179], ["O", 0.5301, 0.4341, 0.7656], ["O", 0.3407, 0.643, 0.9595], ["O", 0.7868, 0.121, 0.7908], ["O", 0.7991, 0.1242, 0.9603], ["O", 0.8252, 0.6545, 0.9629], ["O", 0.1914, 0.9568, 0.8116], ["O", 0.6644, 0.4785, 0.7038], ["Ge", 0.2136, 0.2307, 0.7219], ["Ge", 0.8617, 0.2812, 0.8729], ["O", 0.0081, 0.5124, 0.6417], ["Sm", 0.9679, 0.8076, 0.9323], ["Sm", 0.004, 0.1775, 0.7769], ["O", 0.5373, 0.0186, 0.6447], ["O", 0.5366, 0.1551, 0.6939], ["O", 0.5374, 0.0054, 0.8127], ["O", 0.3092, 0.5221, 0.6903]]}, "structure_after_r2scan": {"lattice_angstrom": [[9.567, 5.524, 0.0], [-9.567, 5.524, 0.0], [0.0, 0.0, 46.459]], "sites_fractional": [["Ga", 0.0009, 0.5024, 0.6048], ["Ga", 0.1679, 0.8356, 0.6021], ["Ga", 0.9941, 0.0007, 0.6025], ["Ga", 0.1647, 0.3315, 0.6036], ["Ga", 0.3337, 0.6671, 0.6001], ["Ga", 0.3376, 0.1704, 0.6065], ["Ga", 0.5031, 0.5009, 0.602], ["Ga", 0.6666, 0.8346, 0.6046], ["Ga", 0.5001, 0.9997, 0.6031], ["Ga", 0.672, 0.3296, 0.6036], ["Ga", 0.8384, 0.6666, 0.6064], ["Ga", 0.8332, 0.1659, 0.6039], ["N", 0.1663, 0.6674, 0.5892], ["N", 0.3351, 0.0038, 0.5902], ["N", 0.1681, 0.1668, 0.5908], ["N", 0.3336, 0.497, 0.589], ["N", 0.5015, 0.8342, 0.5892], ["N", 0.505, 0.3338, 0.5908], ["N", 0.6715, 0.6687, 0.5914], ["N", 0.8297, 0.0006, 0.589], ["N", 0.668, 0.1643, 0.5893], ["N", 0.8339, 0.4993, 0.5903], ["N", 0.9987, 0.8348, 0.59], ["N", 0.9994, 0.3342, 0.5909], ["Ga", 0.1658, 0.6665, 0.5476], ["Ga", 0.3337, 0.0011, 0.5483], ["Ga", 0.1675, 0.1667, 0.5486], ["Ga", 0.3331, 0.4989, 0.5474], ["Ga", 0.5013, 0.8344, 0.5477], ["Ga", 0.5005, 0.3326, 0.5485], ["Ga", 0.6686, 0.6677, 0.5488], ["Ga", 0.8325, 0.0002, 0.5477], ["Ga", 0.6671, 0.1664, 0.5478], ["Ga", 0.8334, 0.5003, 0.5485], ["Ga", 0.999, 0.8331, 0.5482], ["Ga", 0.9997, 0.3336, 0.5485], ["N", 0.0, 0.5, 0.5342], ["N", 0.1667, 0.8333, 0.5342], ["N", 0.0, 0.0, 0.5342], ["N", 0.1667, 0.3333, 0.5342], ["N", 0.3333, 0.6667, 0.5342], ["N", 0.3333, 0.1667, 0.5342], ["N", 0.5, 0.5, 0.5342], ["N", 0.6667, 0.8333, 0.5342], ["N", 0.5, 0.0, 0.5342], ["N", 0.6667, 0.3333, 0.5342], ["N", 0.8333, 0.6667, 0.5342], ["N", 0.8333, 0.1667, 0.5342], ["Ga", 0.0, 0.5, 0.4921], ["Ga", 0.1667, 0.8333, 0.4921], ["Ga", 0.0, 0.0, 0.4921], ["Ga", 0.1667, 0.3333, 0.4921], ["Ga", 0.3333, 0.6667, 0.4921], ["Ga", 0.3333, 0.1667, 0.4921], ["Ga", 0.5, 0.5, 0.4921], ["Ga", 0.6667, 0.8333, 0.4921], ["Ga", 0.5, 0.0, 0.4921], ["Ga", 0.6667, 0.3333, 0.4921], ["Ga", 0.8333, 0.6667, 0.4921], ["Ga", 0.8333, 0.1667, 0.4921], ["N", 0.1667, 0.6667, 0.4783], ["N", 0.3333, 1.0, 0.4783], ["N", 0.1667, 0.1667, 0.4783], ["N", 0.3333, 0.5, 0.4783], ["N", 0.5, 0.8333, 0.4783], ["N", 0.5, 0.3333, 0.4783], ["N", 0.6667, 0.6667, 0.4783], ["N", 0.8333, 1.0, 0.4783], ["N", 0.6667, 0.1667, 0.4783], ["N", 0.8333, 0.5, 0.4783], ["N", 0.0, 0.8333, 0.4783], ["N", 1.0, 0.3333, 0.4783], ["Ga", 0.1667, 0.6667, 0.4362], ["Ga", 0.3333, 1.0, 0.4362], ["Ga", 0.1667, 0.1667, 0.4362], ["Ga", 0.3333, 0.5, 0.4362], ["Ga", 0.5, 0.8333, 0.4362], ["Ga", 0.5, 0.3333, 0.4362], ["Ga", 0.6667, 0.6667, 0.4362], ["Ga", 0.8333, 1.0, 0.4362], ["Ga", 0.6667, 0.1667, 0.4362], ["Ga", 0.8333, 0.5, 0.4362], ["Ga", 0.0, 0.8333, 0.4362], ["Ga", 1.0, 0.3333, 0.4362], ["N", 0.0, 0.5, 0.4224], ["N", 0.1667, 0.8333, 0.4224], ["N", 0.0, 0.0, 0.4224], ["N", 0.1667, 0.3333, 0.4224], ["N", 0.3333, 0.6667, 0.4224], ["N", 0.3333, 0.1667, 0.4224], ["N", 0.5, 0.5, 0.4224], ["N", 0.6667, 0.8333, 0.4224], ["N", 0.5, 0.0, 0.4224], ["N", 0.6667, 0.3333, 0.4224], ["N", 0.8333, 0.6667, 0.4224], ["N", 0.8333, 0.1667, 0.4224], ["Ga", 0.0, 0.5, 0.3803], ["Ga", 0.1667, 0.8333, 0.3803], ["Ga", 0.0, 0.0, 0.3803], ["Ga", 0.1667, 0.3333, 0.3803], ["Ga", 0.3333, 0.6667, 0.3803], ["Ga", 0.3333, 0.1667, 0.3803], ["Ga", 0.5, 0.5, 0.3803], ["Ga", 0.6667, 0.8333, 0.3803], ["Ga", 0.5, 0.0, 0.3803], ["Ga", 0.6667, 0.3333, 0.3803], ["Ga", 0.8333, 0.6667, 0.3803], ["Ga", 0.8333, 0.1667, 0.3803], ["N", 0.1667, 0.6667, 0.3665], ["N", 0.3333, 1.0, 0.3665], ["N", 0.1667, 0.1667, 0.3665], ["N", 0.3333, 0.5, 0.3665], ["N", 0.5, 0.8333, 0.3665], ["N", 0.5, 0.3333, 0.3665], ["N", 0.6667, 0.6667, 0.3665], ["N", 0.8333, 1.0, 0.3665], ["N", 0.6667, 0.1667, 0.3665], ["N", 0.8333, 0.5, 0.3665], ["N", 0.0, 0.8333, 0.3665], ["N", 1.0, 0.3333, 0.3665], ["H", 0.3333, 1.0, 0.3446], ["H", 0.1667, 0.1667, 0.3446], ["H", 0.3333, 0.5, 0.3446], ["H", 0.5, 0.8333, 0.3446], ["H", 0.6667, 0.6667, 0.3446], ["H", 0.6667, 0.1667, 0.3446], ["H", 0.8333, 0.5, 0.3446], ["H", 0.0, 0.8333, 0.3446], ["H", 1.0, 0.3333, 0.3446], ["Ga", 0.9972, 0.4982, 0.9991], ["Ga", 0.1652, 0.8314, 0.0008], ["Ga", 0.001, 0.001, 0.9982], ["Ga", 0.1653, 0.3342, 0.0018], ["Ga", 0.331, 0.6651, 0.9997], ["Ga", 0.3315, 0.1667, 0.0009], ["Ga", 0.4977, 0.4996, 0.0013], ["Ga", 0.6678, 0.8337, 0.0065], ["Ga", 0.5018, 0.0025, 0.0022], ["Ga", 0.6673, 0.3281, 0.996], ["Ga", 0.8288, 0.6613, 0.0013], ["Ga", 0.8304, 0.1622, 0.9975], ["N", 0.1659, 0.6655, 0.0136], ["N", 0.3317, 0.9994, 0.0146], ["N", 0.1655, 0.1667, 0.0141], ["N", 0.3327, 0.5011, 0.015], ["N", 0.4988, 0.8324, 0.0138], ["N", 0.5019, 0.333, 0.0126], ["N", 0.6627, 0.665, 0.0153], ["N", 0.8355, 0.9993, 0.0141], ["N", 0.6683, 0.1676, 0.0139], ["N", 0.8294, 0.4942, 0.0135], ["N", 0.9984, 0.8321, 0.0134], ["N", 0.9961, 0.3305, 0.013], ["Ga", 0.166, 0.6661, 0.0556], ["Ga", 0.3326, 1.0, 0.0562], ["Ga", 0.1665, 0.1665, 0.0558], ["Ga", 0.3333, 0.5002, 0.0563], ["Ga", 0.4984, 0.8329, 0.0565], ["Ga", 0.5014, 0.333, 0.0551], ["Ga", 0.6663, 0.6653, 0.057], ["Ga", 0.8357, 0.0022, 0.0562], ["Ga", 0.668, 0.1685, 0.0554], ["Ga", 0.8324, 0.498, 0.0552], ["Ga", 1.0, 0.8337, 0.0554], ["Ga", 0.9988, 0.333, 0.0552], ["N", 0.0, 0.5, 0.0697], ["N", 0.1667, 0.8333, 0.0697], ["N", 0.0, 0.0, 0.0697], ["N", 0.1667, 0.3333, 0.0697], ["N", 0.3333, 0.6667, 0.0697], ["N", 0.3333, 0.1667, 0.0697], ["N", 0.5, 0.5, 0.0697], ["N", 0.6667, 0.8333, 0.0697], ["N", 0.5, 0.0, 0.0697], ["N", 0.6667, 0.3333, 0.0697], ["N", 0.8333, 0.6667, 0.0697], ["N", 0.8333, 0.1667, 0.0697], ["Ga", 0.0, 0.5, 0.1118], ["Ga", 0.1667, 0.8333, 0.1118], ["Ga", 0.0, 0.0, 0.1118], ["Ga", 0.1667, 0.3333, 0.1118], ["Ga", 0.3333, 0.6667, 0.1118], ["Ga", 0.3333, 0.1667, 0.1118], ["Ga", 0.5, 0.5, 0.1118], ["Ga", 0.6667, 0.8333, 0.1118], ["Ga", 0.5, 0.0, 0.1118], ["Ga", 0.6667, 0.3333, 0.1118], ["Ga", 0.8333, 0.6667, 0.1118], ["Ga", 0.8333, 0.1667, 0.1118], ["N", 0.1667, 0.6667, 0.1256], ["N", 0.3333, 1.0, 0.1256], ["N", 0.1667, 0.1667, 0.1256], ["N", 0.3333, 0.5, 0.1256], ["N", 0.5, 0.8333, 0.1256], ["N", 0.5, 0.3333, 0.1256], ["N", 0.6667, 0.6667, 0.1256], ["N", 0.8333, 1.0, 0.1256], ["N", 0.6667, 0.1667, 0.1256], ["N", 0.8333, 0.5, 0.1256], ["N", 0.0, 0.8333, 0.1256], ["N", 1.0, 0.3333, 0.1256], ["Ga", 0.1667, 0.6667, 0.1677], ["Ga", 0.3333, 1.0, 0.1677], ["Ga", 0.1667, 0.1667, 0.1677], ["Ga", 0.3333, 0.5, 0.1677], ["Ga", 0.5, 0.8333, 0.1677], ["Ga", 0.5, 0.3333, 0.1677], ["Ga", 0.6667, 0.6667, 0.1677], ["Ga", 0.8333, 1.0, 0.1677], ["Ga", 0.6667, 0.1667, 0.1677], ["Ga", 0.8333, 0.5, 0.1677], ["Ga", 0.0, 0.8333, 0.1677], ["Ga", 1.0, 0.3333, 0.1677], ["N", 0.0, 0.5, 0.1815], ["N", 0.1667, 0.8333, 0.1815], ["N", 0.0, 0.0, 0.1815], ["N", 0.1667, 0.3333, 0.1815], ["N", 0.3333, 0.6667, 0.1815], ["N", 0.3333, 0.1667, 0.1815], ["N", 0.5, 0.5, 0.1815], ["N", 0.6667, 0.8333, 0.1815], ["N", 0.5, 0.0, 0.1815], ["N", 0.6667, 0.3333, 0.1815], ["N", 0.8333, 0.6667, 0.1815], ["N", 0.8333, 0.1667, 0.1815], ["Ga", 0.0, 0.5, 0.2236], ["Ga", 0.1667, 0.8333, 0.2236], ["Ga", 0.0, 0.0, 0.2236], ["Ga", 0.1667, 0.3333, 0.2236], ["Ga", 0.3333, 0.6667, 0.2236], ["Ga", 0.3333, 0.1667, 0.2236], ["Ga", 0.5, 0.5, 0.2236], ["Ga", 0.6667, 0.8333, 0.2236], ["Ga", 0.5, 0.0, 0.2236], ["Ga", 0.6667, 0.3333, 0.2236], ["Ga", 0.8333, 0.6667, 0.2236], ["Ga", 0.8333, 0.1667, 0.2236], ["N", 0.1667, 0.6667, 0.2374], ["N", 0.3333, 1.0, 0.2374], ["N", 0.1667, 0.1667, 0.2374], ["N", 0.3333, 0.5, 0.2374], ["N", 0.5, 0.8333, 0.2374], ["N", 0.5, 0.3333, 0.2374], ["N", 0.6667, 0.6667, 0.2374], ["N", 0.8333, 1.0, 0.2374], ["N", 0.6667, 0.1667, 0.2374], ["N", 0.8333, 0.5, 0.2374], ["N", 0.0, 0.8333, 0.2374], ["N", 1.0, 0.3333, 0.2374], ["H", 0.3333, 1.0, 0.2593], ["H", 0.1667, 0.1667, 0.2593], ["H", 0.3333, 0.5, 0.2593], ["H", 0.5, 0.8333, 0.2593], ["H", 0.6667, 0.6667, 0.2593], ["H", 0.6667, 0.1667, 0.2593], ["H", 0.8333, 0.5, 0.2593], ["H", 0.0, 0.8333, 0.2593], ["H", 1.0, 0.3333, 0.2593], ["O", 0.8838, 0.5829, 0.9127], ["O", 0.4687, 0.5591, 0.819], ["O", 0.6764, 0.0289, 0.6853], ["Sm", 0.145, 0.0181, 0.668], ["Ge", 0.1993, 0.1806, 0.8243], ["Sm", 0.7053, 0.7015, 0.7951], ["O", 0.1305, 0.6495, 0.6876], ["O", 0.8691, 0.388, 0.7078], ["Sm", 0.3945, 0.0857, 0.7305], ["O", 0.1587, 0.8359, 0.6416], ["O", 0.3834, 0.2938, 0.8163], ["O", 0.6276, 0.8339, 0.8143], ["Ge", 0.2362, 0.6114, 0.7702], ["Ge", 0.6401, 0.403, 0.7852], ["O", 0.7044, 0.4975, 0.8168], ["O", 0.9245, 0.4886, 0.8578], ["O", 0.6761, 0.2993, 0.6434], ["Sm", 0.346, 0.9257, 0.8193], ["O", 0.7882, 0.9825, 0.8808], ["O", 0.3185, 0.1453, 0.9606], ["O", 0.3541, 0.5441, 0.7661], ["O", 0.6079, 0.4563, 0.8843], ["O", 0.9717, 0.0176, 0.6415], ["O", 0.1932, 0.3444, 0.8133], ["Ge", 0.368, 0.4198, 0.7917], ["O", 0.1798, 0.0933, 0.7145], ["O", 0.9044, 0.3382, 0.911], ["Ge", 0.9925, 0.5158, 0.9238], ["Ge", 0.8102, 0.9931, 0.6619], ["Ge", 0.1579, 0.7665, 0.7196], ["O", 0.4854, 0.4951, 0.6427], ["O", 0.9783, 0.6575, 0.7354], ["O", 0.5447, 0.7753, 0.7094], ["Sm", 0.6487, 0.4837, 0.9317], ["O", 0.1921, 0.3528, 0.9624], ["O", 0.5538, 0.8365, 0.9149], ["Ge", 0.2775, 0.0656, 0.8855], ["Sm", 0.3496, 0.7856, 0.8931], ["Ge", 0.3382, 0.5042, 0.6539], ["O", 0.3125, 0.5965, 0.8565], ["O", 0.6592, 0.3104, 0.9562], ["O", 0.0122, 0.0103, 0.9592], ["Sm", 0.7381, 0.0488, 0.8391], ["Sm", 0.524, 0.585, 0.7268], ["Ge", 0.0243, 0.6861, 0.6609], ["O", 0.2574, 0.2656, 0.7652], ["O", 0.4748, 0.8635, 0.8513], ["O", 0.9239, 0.0422, 0.7518], ["O", 0.9988, 0.513, 0.9606], ["O", 0.3215, 0.4469, 0.9122], ["O", 0.3423, 0.1834, 0.6458], ["O", 0.1787, 0.8507, 0.9603], ["O", 0.8212, 0.1555, 0.6447], ["Sm", 0.7131, 0.9598, 0.7312], ["Sm", 0.0587, 0.4191, 0.6855], ["O", 0.6924, 0.1837, 0.8758], ["O", 0.0764, 0.4738, 0.7822], ["Sm", 0.1694, 0.1895, 0.9286], ["O", 0.2486, 0.6835, 0.7369], ["O", 0.0335, 0.8063, 0.6907], ["O", 0.5478, 0.0133, 0.7526], ["O", 0.7636, 0.7352, 0.9077], ["Sm", 0.966, 0.8781, 0.7347], ["Sm", 0.6691, 0.124, 0.9277], ["O", 0.3145, 0.9073, 0.6999], ["Ge", 0.4813, 0.713, 0.8377], ["Sm", 0.4096, 0.4217, 0.8679], ["Sm", 0.1106, 0.4903, 0.8314], ["Ge", 0.0027, 0.9154, 0.8125], ["O", 0.149, 0.6112, 0.9068], ["O", 0.9521, 0.2681, 0.8499], ["O", 0.3487, 0.6568, 0.6393], ["O", 0.878, 0.9731, 0.6943], ["O", 0.2824, 0.7095, 0.8028], ["Sm", 0.5551, 0.3682, 0.6734], ["Sm", 0.8026, 0.6026, 0.8638], ["O", 0.886, 0.8032, 0.838], ["O", 0.3803, 0.9996, 0.9133], ["O", 0.4837, 0.0036, 0.963], ["O", 0.4038, 0.3399, 0.7119], ["Ge", 0.64, 0.1407, 0.6634], ["O", 0.8612, 0.6569, 0.6455], ["O", 0.3691, 0.2297, 0.903], ["O", 0.2787, 0.9378, 0.8636], ["O", 0.1907, 0.8994, 0.7466], ["O", 0.7795, 0.4396, 0.7626], ["O", 0.2133, 0.1741, 0.8619], ["O", 0.9395, 0.8144, 0.7826], ["O", 0.6717, 0.8496, 0.644], ["Ge", 0.3345, 0.0009, 0.949], ["O", 0.1241, 0.9838, 0.9066], ["O", 0.486, 0.5053, 0.9613], ["O", 0.7145, 0.7585, 0.7487], ["O", 0.1101, 0.3147, 0.7237], ["O", 0.5828, 0.6873, 0.8662], ["Ge", 0.3362, 0.5073, 0.947], ["O", 0.5378, 0.2253, 0.7751], ["Sm", 0.4259, 0.812, 0.6777], ["Ge", 0.6276, 0.1285, 0.781], ["Ge", 0.6757, 0.818, 0.8938], ["O", 0.0094, 0.0821, 0.8139], ["O", 0.1757, 0.3596, 0.6438], ["Ge", 0.8291, 0.4987, 0.7269], ["O", 0.5386, 0.4759, 0.772], ["O", 0.3373, 0.6542, 0.9601], ["O", 0.799, 0.1755, 0.7869], ["O", 0.8019, 0.1221, 0.9602], ["O", 0.7967, 0.6548, 0.9636], ["O", 0.1891, 0.0103, 0.8139], ["O", 0.6943, 0.5159, 0.71], ["Ge", 0.2344, 0.2632, 0.7268], ["Ge", 0.8627, 0.3212, 0.8732], ["O", 0.0119, 0.5254, 0.644], ["Sm", 0.9621, 0.812, 0.9345], ["Sm", 0.0191, 0.2398, 0.7732], ["O", 0.5068, 0.0011, 0.6426], ["O", 0.5509, 0.1788, 0.6915], ["O", 0.5659, 0.0797, 0.816], ["O", 0.3238, 0.5311, 0.6897]]}, "definitions": "The barrier for holes is the channel's valence edge less the insulator's, and that for electrons is the insulator's conduction edge less the channel's. By our own rule, the glass's valence edge passes over one filled level for every 20 anions, which in oxides usually puts it 0.2 to 0.7 eV under the highest, and with nitrogen can put it further. Its conduction edge passes over up to as many empty levels that are spread over fewer than ten atoms.", "run_times": ["r²SCAN and HSE06 on the channel's crystal in our DFT code (4 atoms): 11 s on 16 vCPUs (Intel Xeon).", "melt, quench and vibrations of the glass with PET-MAD, 6 runs (99 atoms): 1,603 to 1,769 s each on 4 vCPUs (AMD EPYC).", "r²SCAN relaxation of the glass in our DFT code, 6 runs (99 atoms): 178 to 341 s each on 16 vCPUs (AMD EPYC, Intel Xeon).", "levels of the glass in our DFT code, once with HSE06 and twice with dielectric-dependent PBE0, 6 runs (99 atoms): 287 to 642 s each on 16 vCPUs (AMD EPYC, Intel Xeon).", "melt and quench of the insulator on the channel with PET-MAD, 10 runs (287 atoms): 807 to 1,542 s each on 16 vCPUs (AMD EPYC, Intel Xeon).", "r²SCAN relaxation of the stack in our DFT code, 10 runs (377 atoms): 390 to 853 s each on 16 vCPUs (AMD EPYC, Intel Xeon)."]}